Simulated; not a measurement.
{"formula": "TiSiO4", "space_group": "F-43m", "property": "point defect", "of": {"defect": "Al on Si's site"}, "method": {"name": "HSE06 supercell at one k-point, with the atoms held where r²SCAN left them after a search in PBEsol, and corrected for its size", "program": "VASP 6.6.1, with our DFT code for the band gap and the permittivities, and pydefect 0.10.1 for the correction", "known_error": "Only two deep acceptors' levels were checked, which were 0.06 and 0.13 eV deeper than measured; it binds localised holes less deeply than our study in r²SCAN, by up to 2 eV in the widest gaps."}, "notes": ["Charges from +1 to −1 were calculated, in a supercell of 48 atoms whose images lie 11.2 Å apart. There, at one mean-value k-point, away from Γ, VASP relaxed twelve defect structures with PBEsol, and then, with r²SCAN, the best at each charge that the defect held. A relaxation stops, often at its first step in the second functional, once it is predicted to gain under 4 meV more in the first or 8 meV in the second, and that gain is counted. One that runs out of steps may have up to 50 meV left. The size correction (after Kumagai and Oba) uses a static permittivity of 4.7.", "Only the nearest neighbours are listed, so longer bonds may be left out.", "In such a compound of Ti, HSE06's gap may be too wide as well as too narrow, and the levels' depths err with it.", "The remaining notes are on the crystal's structure and ground state.", "In a wide-gap oxide of Ti, V, Nb, Ta, Mo or W, the gap in r²SCAN is typically 0 to 15% below the measured edge of absorption, by our tests."], "values": {"host_band_gap_eV": 5.86, "stable_charges": [0, -1], "further_charges_may_be_stable": true, "transition_levels": [{"charges": "0/-1", "above_valence_band_eV": 0.96, "below_conduction_band_eV": 4.89}]}, "structure": {"cell": {"a": 7.89}, "sites": [["Ti", "4a", 0, 0, 0], ["Si", "4c", 0.25, 0.25, 0.25], ["O", "16e", 0.1316, 0.1316, 0.1316]], "relaxed_in": "r²SCAN", "starting_structure": "a calculated one from the Alexandria database"}, "ground_state": {"method": "r²SCAN", "program": "our DFT code", "energy_above_hull_meV_per_atom": 85, "magnetic_order": "none"}, "notes_on_the_results": {"notes": ["VASP then ran HSE06 on three of the defect's structures and on the perfect cell, with the atoms held. Those are the states that were stable in r²SCAN or might become so, and the hybrid hasn't tested any other charge. The valence-band top is the perfect cell's highest level, moved by r²SCAN's step from its k-point to the true top, and the gap of 5.9 eV is HSE06's by our DFT code.", "As the Fermi level rises through the gap, the defect's charge goes from 0 to −1. (0/−1) lies 0.96 eV above the valence-band top and 4.89 eV below the conduction-band bottom. No positive state was found to be stable in the gap (but no starting structure put a second hole into the first one's distortion).", "Counting from the valence-band top, the study from r²SCAN's energies, in the same gap, has (0/−1) at 1.76 eV. That study's energy at a charge of 0 isn't plain r²SCAN's, whose self-interaction tends to spread a carrier. The trapped hole's energy is taken from its orbital, as calculated in the same structure without that carrier.", "At a charge of −1, it has 4 O at 1.74 Å, where Si had 4 O at 1.62 Å. At a charge of 0, with one unpaired electron and 63% of the atoms' spin on one O, it has 4 O at 1.72 to 1.82 Å, where Si had 4 O at 1.62 Å, and lies 0.3 Å off the site.", "With self-interaction taken out, the study in r²SCAN traps a hole 1.76 eV from the valence-band top, at a charge of 0. Methods can differ by half an eV or more on such a carrier, even on one structure."]}, "run_times": {"this_property": ["Our DFT code, r²SCAN single point (6 atoms, 4×4×4 k-mesh): 4 s on 4 vCPUs (AMD EPYC).", "Our DFT code, HSE06 single point (6 atoms, 4×4×4 k-mesh): 13 s on 16 vCPUs (AMD EPYC).", "Our DFT code, r²SCAN single point with band energies (6 atoms, 6×6×6 k-mesh, bands at 4 k-points): 5 s on 4 vCPUs (AMD EPYC).", "Our DFT code, r²SCAN DFPT Γ-point phonons, permittivity and Born charges with their ground state (6 atoms, 4×4×4 k-mesh, further k-points of its own for the field's response): 20 s on 4 vCPUs (AMD EPYC).", "pydefect, finite-size charge corrections, 23 runs: 2 to 3 s each on 4 vCPUs (AMD EPYC), summing to 52 s.", "Its runs, timed or not, include those on the perfect crystal, and the semilocal search for the defect's structures."]}}